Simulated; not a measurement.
{"formula": "RuOF", "space_group": "P2_1/c", "property": "band gap", "method": {"name": "HSE06, without phonons or spin–orbit coupling", "program": "dft", "known_error": "In our tests HSE06 closed several narrow gaps, of up to 0.3 eV, and an optical one of 0.75 eV. A zero can also be false where the real crystal has a lower symmetry."}, "notes": ["The calculation keeps the crystal's symmetry, so it could miss a gap that needs orbitals or charges to order, or atoms to pair."], "structure": {"cell": {"a": 5.039, "b": 4.688, "c": 5.66, "beta": 98.92}, "sites": [["Ru", "4e", 0.2364, 0.0272, 0.3654], ["O", "4e", 0.0849, 0.1976, 0.6352], ["F", "4e", 0.4061, 0.7115, 0.6092]], "relaxed_in": "r²SCAN", "starting_structure": "a calculated one from the Open Quantum Materials Database"}, "values": {"band_gap_eV": 0.0}, "ground_state": {"method": "r²SCAN", "program": "dft", "energy_above_hull_meV_per_atom": 105, "band_gap_eV": 0.0, "magnetic_order": "none"}, "notes_on_the_results": {"notes": ["The valence and conduction bands overlap, by at least 0.29 eV."]}, "run_times": {"this_property": ["HSE06 single point with band energies (12 atoms, 120 k-points, bands at 16 k-points): 24 s on 16 vCPUs (AMD EPYC).", "HSE06 single point (12 atoms, 120 k-points): 16 s on 16 vCPUs (AMD EPYC).", "Together these used 11 vCPU-minutes."]}}